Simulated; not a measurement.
{"series": "Rh in place of Co at the dislocations of Co", "what_changes": "the dislocation", "about": "These values are gathered from the members' own records, and the series may have further members that aren't given here. A pair of members is compared in the methods that have both. The methods disagree on it if two put it in opposite orders, each by more than any stated margin, and it's otherwise too close to tell if one is within that margin. Signs are counted likewise. A percentage is null where the mean size is within the margin. Agreement between methods doesn't show that they're right.", "quantities": [{"quantity": "the binding energy at the best place found, in eV (positive for attraction)", "methods_and_checks": ["Plane-wave PAW DFT, on periodic arrays of dislocations 1 to 4 nm apart. PBEsol relaxed the structures, or RPBE those of Fe, Co and Ni, and the other methods are single points. This kind of calculation narrowly missed its check against measurements. r²SCAN gave 9 of 13 bindings within a factor of 1.5 (median error 18%), while H in Al, N in Fe, O in Ta and Ag in Al were 36 to 70% too weak. Differences between like cases had 13 of 16 signs right, but a median error of 53%, where 50% was allowed. That covers only the hosts Al, Fe, Ni, Cu, Ag, Ta and W."], "members": [{"member": "basal ⟨a⟩ edge dislocation", "note": "Its record lists doubts.", "r²SCAN": 0.13}, {"member": "prismatic ⟨a⟩ edge dislocation", "note": "Its record lists doubts."}]}]}